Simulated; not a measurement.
{"formula": "TiSnSe3", "space_group": "Pnma", "property": "spin–orbit splittings at the band edges", "method": {"name": "r²SCAN with spin–orbit coupling", "program": "dft", "known_error": "In our tests on 11 semiconductors with no atom heavier than tellurium, r²SCAN's split-off energies were typically 5% under the measured ones (in Carrier and Wei, arXiv:cond-mat/0403409), while its gaps are usually too narrow, and its spin splittings have had only one test against measurement (Sakano et al., arXiv:1205.3005)."}, "notes": ["The bands, and so the gap, were made self-consistent with spin–orbit coupling, with no atom moved.", "The crystal has an inversion, which with time reversal keeps every level twofold, so no band's spins are split.", "Coordinates of k are in the reciprocal axes of the conventional cell."], "caution": "The crystal's structure or ground state is in some doubt; see the notes after the results.", "structure": {"cell": {"a": 9.383, "b": 3.713, "c": 14.115}, "sites": [["Ti", "4c", 0.155, 0.25, 0.048], ["Sn", "4c", 0.0503, 0.25, 0.6663], ["Se", "4c", 0.0157, 0.25, 0.8932], ["Se", "4c", 0.1783, 0.25, 0.4879], ["Se", "4c", 0.2555, 0.25, 0.2164]], "relaxed_in": "r²SCAN+rVV10", "starting_structure": "a calculated one from the Alexandria database"}, "values": {"r²SCAN_gap_without_the_coupling_eV": 0.24, "r²SCAN_gap_with_the_coupling_eV": 0.21, "valence_top_at": "near k = (0.24, 0, 0)", "conduction_bottom_at": "zone-boundary point k = (0.5, 0, 0)", "valence_spin_splitting_meV": 0, "valence_spin_splitting_coefficient_α_eV_Å": 0, "conduction_spin_splitting_meV": 0, "conduction_spin_splitting_coefficient_α_eV_Å": 0}, "ground_state": {"method": "r²SCAN+rVV10", "program": "dft", "energy_above_hull_meV_per_atom": 15, "magnetic_order": "none"}, "notes_on_the_results": {"notes": ["Without the coupling, neither edge is a threefold level that lies clear of the other bands, so no split-off energy is given.", "The remaining notes are on the crystal's structure and ground state.", "The ground state's band edges weren't searched for again with spin–orbit coupling, so its gap with that may be too wide.", "In r²SCAN+rVV10, a gap as narrow as this crystal's is often half the real one, or less."]}, "run_times": {"this_property": ["r²SCAN single point, 2 runs (20 atoms): 12 s (20 k-points) and 25 s (84 k-points) on 4 vCPUs (AMD EPYC).", "r²SCAN single point with band energies, 2 runs (20 atoms, 60 k-points): 11 s (bands at 12 k-points) and 16 s (bands at 75 k-points) on 16 vCPUs (AMD EPYC).", "r²SCAN+SOC single point with band energies (20 atoms, 36 k-points, with a search for the band edges over many further k-points): 34 s on 16 vCPUs (AMD EPYC).", "Together these used 19 vCPU-minutes."]}}